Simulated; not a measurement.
{"formula": "Sr4GeSi", "space_group": "R-3m", "property": "spin–orbit splittings at the band edges", "method": {"name": "r²SCAN with spin–orbit coupling", "program": "dft", "known_error": "In our tests on 11 semiconductors with no atom heavier than tellurium, r²SCAN's split-off energies were typically 5% under the measured ones (in Carrier and Wei, arXiv:cond-mat/0403409), while its gaps are usually too narrow, and its spin splittings have had only one test against measurement (Sakano et al., arXiv:1205.3005)."}, "notes": ["The bands, and so the gap, were made self-consistent with spin–orbit coupling, with no atom moved.", "The crystal has an inversion, which with time reversal keeps every level twofold, so no band's spins are split.", "Coordinates of k are in the reciprocal axes of the conventional cell."], "structure": {"cell": {"a": 5.401, "c": 26.456}, "sites": [["Sr", "6c", 0, 0, 0.1251], ["Sr", "6c", 0, 0, 0.3751], ["Ge", "3a", 0, 0, 0], ["Si", "3b", 0, 0, 0.5]], "relaxed_in": "r²SCAN", "starting_structure": "a guess, made by putting other elements into another crystal's structure, and relaxing or resizing it with learned potentials"}, "values": {"r²SCAN_gap_without_the_coupling_eV": 0.54, "r²SCAN_gap_with_the_coupling_eV": 0.54, "valence_top_at": "zone-boundary point k = (0, 0.5, 1)", "conduction_bottom_at": "zone-boundary point k = (0, 0.5, 1)", "valence_spin_splitting_meV": 0, "valence_spin_splitting_coefficient_α_eV_Å": 0, "conduction_spin_splitting_meV": 0, "conduction_spin_splitting_coefficient_α_eV_Å": 0}, "ground_state": {"method": "r²SCAN", "program": "dft", "energy_above_hull_meV_per_atom": 7, "magnetic_order": "none"}, "notes_on_the_results": {"notes": ["Without the coupling, neither edge is a threefold level that lies clear of the other bands, so no split-off energy is given.", "The remaining notes are on the crystal's structure and ground state.", "At its size, the gap in r²SCAN is typically 20 to 40% too narrow, by our tests, and can be under half the real one."]}, "run_times": {"this_property": ["r²SCAN+SOC single point with band energies (6 atoms, 64 k-points, with a search for the band edges over many further k-points): 8 s on 16 vCPUs (AMD EPYC)."]}}